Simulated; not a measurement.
{"formula": "Sc2V4Zn3C3", "space_group": "C2/c", "property": "relaxed structure and formation energy", "method": {"name": "r²SCAN", "program": "dft", "known_error": "On alloys and other crystals with few anions or none in our tests, it missed measured formation enthalpies by 0.05 eV per atom and volumes by 1.5% on average. Its competing phases and elements may have used any of our builds. Put on one zero, their energies agreed within 0.13 meV per atom in nine of ten, but about one magnetic run in fifty ended in another state."}, "notes": ["A learned potential took the relaxation's first steps, and DFT finished it. No distortion of lower symmetry was looked for, except any that an order of spins or orbitals brings, so the crystal may be unstable against one.", "The hull is built from a list of measured and predicted phases of these elements, in the same method. Most of those were relaxed by a learned potential and then loosely by DFT, which in a few left the potential's cell as it was.", "In our tests the cohesive energies of 22 transition metals missed by 0.4 eV per atom on average, and a compound carries its elements' errors in proportion.", "The states at the Fermi level are averaged over about 0.1 eV.", "A label such as V1 counts that element's sites, in the structure's order.", "Our list of phases has no other structure of this formula, so none was compared."], "values": {"formation_energy_eV_per_atom": -0.574, "energy_above_hull_meV_per_atom": 0, "cohesive_energy_eV_per_atom": 5.07, "band_gap_eV": 0.0, "states_at_fermi_level_per_eV_per_atom": 0.53, "unenhanced_sommerfeld_coefficient_mJ_per_K2_per_mol_of_atoms": 1.25, "density_g_per_cm3": 5.64, "volume_Å3_per_atom": 12.9, "magnetic_order": "none", "dimensions_of_bonding": 3, "is_polar": false, "nearest_neighbours_Å": {"V–C": 1.98, "Sc–C": 2.3, "Zn–Zn": 2.61}, "neighbours": {"Sc": "3 C at 2.30 Å, 8 V at 2.96 to 3.10 Å, 6 Zn at 3.09 to 3.29 Å and 2 Sc at 3.35 and 3.63 Å", "V1 and V2": "3 C at 1.98 to 2.01 Å, 5 V at 2.68 to 3.06 Å, 3 Zn at 2.72 to 2.75 Å and 4 Sc at 2.96 to 3.10 Å", "Zn1 and Zn2": "4 Zn at 2.61 to 2.62 Å, 4 V at 2.72 to 2.75 Å and 4 Sc at 3.09 to 3.29 Å", "C1 and C2": "4 V at 1.98 to 2.01 Å and 2 Sc at 2.30 Å [CV₄Sc₂ octahedron, angles 84 to 100°]"}, "lowest_mixture_of_other_formulas": [{"formula": "V6C5", "space_group": "P3_112", "share_of_atoms": 0.306, "formation_energy_eV_per_atom": -0.662, "structure_is_from": "the Materials Project"}, {"formula": "ScZn2", "space_group": "P6/mmm", "share_of_atoms": 0.25, "formation_energy_eV_per_atom": -0.407, "structure_is_by_analogy": true}, {"formula": "V2C", "space_group": "Pnma", "share_of_atoms": 0.25, "formation_energy_eV_per_atom": -0.572, "structure_is_by_analogy": true}, {"formula": "Sc3Zn3C", "space_group": "Fd-3m", "share_of_atoms": 0.194, "formation_energy_eV_per_atom": -0.561, "structure_is_from": "Alexandria"}], "energy_above_that_mixture_meV_per_atom": -18}, "structure": {"cell": {"a": 9.048, "b": 5.227, "c": 13.449, "beta": 103.28}, "sites": [["Sc", "8f", 0.0413, 0.0793, 0.8886], ["V", "8f", 0.1089, 0.4058, 0.0762], ["V", "8f", 0.2296, 0.4212, 0.4236], ["Zn", "4e", 0, 0.4275, 0.25], ["Zn", "8f", 0.2446, 0.1592, 0.2514], ["C", "4c", 0.25, 0.25, 0], ["C", "8f", 0.0867, 0.2604, 0.5]], "relaxed_in": "r²SCAN", "before_relaxation": {"source": "a calculated one from the Open Quantum Materials Database", "space_group": "C2/c", "cell": {"a": 9.103, "b": 5.259, "c": 13.494, "beta": 103.33}, "sites": [["Sc", "8f", 0.0414, 0.0792, 0.8895], ["V", "8f", 0.1088, 0.4059, 0.0756], ["V", "8f", 0.2296, 0.4212, 0.4243], ["Zn", "4e", 0, 0.428, 0.25], ["Zn", "8f", 0.2435, 0.1575, 0.2514], ["C", "4c", 0.25, 0.25, 0], ["C", "8f", 0.0863, 0.2591, 0.5]]}}, "notes_on_the_results": {"notes": ["Through its 3 C, Sc shares edges with 1 Sc and 2 V, and corners with 1 Sc (Sc–C–Sc 180°) and 8 V. Through its 3 C, each V shares edges with 1 Sc and 2 V, and corners with 4 Sc and 5 V (V–C–V 95 to 180°). That count leaves out Zn.", "The formation energy is relative to hcp Sc (ferromagnetic in r²SCAN, unlike the real metal; the moments lower that metal by about 40 meV per Sc atom), bcc V, hcp Zn and graphite.", "The V₂C in the mixture lies 9 meV per atom below a measured form, which is in space group Pbcn (COD 1533881).", "No lower state came from starting with parallel or opposed spins."]}, "run_times": {"relaxation_and_ground_state": ["The learned potential PET-OMat, first guess at the structure, which DFT may not use (24 atoms): 6 s on 4 vCPUs (AMD EPYC).", "r²SCAN single point, 12 runs: from 10 s (24 atoms, 120 k-points, light settings) to 60 s (24 atoms, 120 k-points, spin-polarised, light settings) on 16 vCPUs, summing to 4.8 min.", "r²SCAN relaxation (24 atoms, 144 k-points, 5 steps): 24 s on 16 vCPUs (AMD EPYC).", "r²SCAN single point with band energies (24 atoms, 160 k-points, bands at 203 k-points): 34 s on 16 vCPUs (AMD EPYC).", "Together these used 92 vCPU-minutes."]}}